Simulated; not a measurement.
{"material": "amorphous Mg₀.₈Ga₀.₂O₁.₁ on monolayer WSe₂", "family": "amorphous insulators on monolayer channels", "design": {"channel": "WSe2", "host": "Mg", "guest": "Ga", "share": 0.2, "nitrogen": 0}, "what": "one periodic stack of amorphous Mg₀.₈Ga₀.₂O₁.₁ and monolayer WSe₂, with two interfaces", "formula": "Ga14Mg56W12H8O81Se24", "method": "A stack is periodic, with one perfect trigonal prismatic sheet of 12 formula units between the two faces of a film of the insulator. The film was melted and quenched alone by the learned potential PET-MAD, with every mass set to 25 u, and four hydrogens on each face, which extra anions balance (two H₂O in an oxide). Restraints kept it within 21 Å, the anions apart, and each hydrogen on an anion near its face. That potential, with D3's dispersion, laid the sheet on the film and set the stack's height. Then r²SCAN+rVV10 relaxed its atoms for up to about eight steps at Γ, and r²SCAN at one other k-point lined up the sheet and the film's middle by the potentials at their atoms. The insulator's edges are medians over 6 cells of the glass alone, which PET-MAD quenched and r²SCAN relaxed. They are from PBE0 with 1/ε∞ of exact exchange, in one snapshot of PET-MAD's zero-point and 300 K vibrations. The sheet is cut from the 2H crystal, as r²SCAN+rVV10 relaxes that. Its edges are the free sheet's in HSE06, each moved as spin–orbit coupling moves r²SCAN's. The code is our DFT code, but for the crystal, the spin–orbit shifts and the glass's ε∞, which are VASP's.", "check_against_measurements": {"summary": "This method failed its check, against 20 barriers for holes by photoemission on MoS₂ and WS₂ of one or more layers. A change of insulator was 1.31 eV off (root mean square), where 0.5 was allowed and predicting no change gives 1.28. The values were 1.0 eV off, and the worst, one each of TiO₂ and ZnO, 2.5 eV. Three changes of channel on silica were 0.95 eV off, against 0.57. Six conduction edges by internal photoemission were from 0.4 eV too low to 1.4 eV too high. These figures are from before hydrogen was tethered to the anions in the melt. The channel's gap, which the barrier for electrons subtracts, is unchecked, as are the density, the permittivity and the bonds.", "properties": {}}, "caveats": ["The barriers rest on the dipoles of the film's faces, which the potential and the assumed amount of hydrogen set, and the standard errors leave that out. The potential feels no long-range field, and nothing keeps a film unpolarised. So a stack's barriers are for the film's middle, between faces whose own can differ by 2 eV. An insulator that is grown on a sheet may meet it quite differently, and its screening of the sheet's gap isn't included.", "A stack has a gap if r²SCAN gives it over 0.3 eV at its one k-point. The others are averaged in, and the mean is unsound if they are the majority.", "By our own rule, a cell is partly crystallised if its cations' strongest Bragg peak is over half a perfect crystal's. Glassy ones have 0.15 to 0.4 of it, and some lie between.", "The hybrid's gaps of these glasses can miss those of real films by about 2 eV either way. Silica's is 9.9 eV against a measured 8.9 (Afanas'ev and Stesmans, 2000).", "The quick quench leaves defects in some films, such as molecules of water, or silicon with under four anions."], "this_stack": {"electron_barrier_ev": 1.532, "hole_barrier_ev": 2.043, "r2scan_gap_at_one_k_point_ev": 1.652}, "mean_of_all_stacks": {"electron_barrier_ev": 1.534, "hole_barrier_ev": 2.04, "percent_with_a_gap": 100.0}, "partly_crystallised": false, "strongest_bragg_peak_of_the_cations": 0.265, "closest_pair_across_without_hydrogen": {"atoms": "Se–O", "angstrom": 2.89}, "hydrogens_on_no_anion": 0, "oxygens_with_two_or_more_hydrogens": 0, "quench_ps": 14.7, "structure_from_learned_potential": {"lattice_angstrom": [[11.424, 0.0, 0.0], [-5.712, 9.894, 0.0], [0.0, 0.0, 24.151]], "sites_fractional": [["W", 0.1617, 0.6613, 0.0665], ["Se", 0.8278, 0.3261, 0.0006], ["Se", 0.8299, 0.329, 0.1368], ["W", 0.3288, 0.9948, 0.0668], ["Se", 0.9938, 0.662, 0.9982], ["Se", 0.9966, 0.6621, 0.1362], ["W", 0.1618, 0.16, 0.0659], ["Se", 0.8298, 0.8302, 0.999], ["Se", 0.8292, 0.8263, 0.1362], ["W", 0.3286, 0.4965, 0.0657], ["Se", 0.9955, 0.1617, 0.9978], ["Se", 0.0002, 0.1648, 0.1359], ["W", 0.4953, 0.8276, 0.0668], ["Se", 0.1609, 0.4943, 0.9973], ["Se", 0.1636, 0.4968, 0.1356], ["W", 0.4957, 0.3266, 0.0664], ["Se", 0.1621, 0.9938, 0.9973], ["Se", 0.163, 0.9954, 0.1359], ["W", 0.6627, 0.6621, 0.0669], ["Se", 0.3295, 0.3281, 0.997], ["Se", 0.3271, 0.3278, 0.1324], ["W", 0.8325, 0.9961, 0.0684], ["Se", 0.4975, 0.6627, 0.9971], ["Se", 0.4948, 0.6611, 0.1352], ["W", 0.6614, 0.1611, 0.0684], ["Se", 0.3289, 0.8279, 0.9978], ["Se", 0.3285, 0.8278, 0.1354], ["W", 0.8293, 0.4954, 0.0677], ["Se", 0.4965, 0.1601, 0.9981], ["Se", 0.4941, 0.1611, 0.1365], ["W", 0.9964, 0.8292, 0.0672], ["Se", 0.6624, 0.4941, 0.9987], ["Se", 0.6612, 0.4944, 0.1353], ["W", 0.9975, 0.3294, 0.0675], ["Se", 0.6667, 0.9957, 0.0007], ["Se", 0.6619, 0.9939, 0.1359], ["O", 0.8681, 0.4678, 0.3752], ["O", 0.059, 0.7427, 0.4479], ["O", 0.8903, 0.3111, 0.7331], ["Mg", 0.0474, 0.7807, 0.6451], ["O", 0.3415, 0.8382, 0.3512], ["O", 0.0154, 0.9773, 0.4275], ["Mg", 0.493, 0.3988, 0.6184], ["O", 0.1424, 0.0449, 0.5319], ["O", 0.8974, 0.6033, 0.6866], ["Mg", 0.9553, 0.0604, 0.375], ["O", 0.5865, 0.2123, 0.4525], ["Mg", 0.8082, 0.7899, 0.584], ["O", 0.2157, 0.8954, 0.6003], ["O", 0.2973, 0.6349, 0.8645], ["Mg", 0.6858, 0.0868, 0.406], ["O", 0.6249, 0.3239, 0.644], ["Mg", 0.884, 0.9334, 0.7171], ["Mg", 0.8833, 0.6117, 0.8755], ["O", 0.4796, 0.4602, 0.8339], ["O", 0.6185, 0.1408, 0.3386], ["Mg", 0.1625, 0.2216, 0.5533], ["O", 0.025, 0.0134, 0.305], ["Mg", 0.9125, 0.7796, 0.4293], ["Mg", 0.5135, 0.6715, 0.5998], ["Mg", 0.2068, 0.0645, 0.4504], ["Ga", 0.0618, 0.3175, 0.7456], ["O", 0.6025, 0.9709, 0.4735], ["O", 0.911, 0.2567, 0.2936], ["O", 0.7701, 0.4534, 0.5254], ["O", 0.8268, 0.7652, 0.7592], ["Ga", 0.4034, 0.4888, 0.717], ["Mg", 0.5156, 0.7752, 0.4704], ["Ga", 0.033, 0.5476, 0.562], ["O", 0.3997, 0.623, 0.7549], ["O", 0.7607, 0.2133, 0.547], ["O", 0.3793, 0.3014, 0.5534], ["O", 0.8448, 0.2554, 0.4366], ["O", 0.6006, 0.8023, 0.8229], ["O", 0.8334, 0.7811, 0.5046], ["O", 0.1742, 0.1189, 0.8424], ["Ga", 0.4841, 0.2209, 0.6985], ["O", 0.4542, 0.6151, 0.5249], ["O", 0.8505, 0.9951, 0.8541], ["Mg", 0.146, 0.9363, 0.296], ["Ga", 0.647, 0.9353, 0.6421], ["O", 0.2978, 0.9686, 0.4736], ["O", 0.9364, 0.4678, 0.8843], ["O", 0.1485, 0.4735, 0.7036], ["Mg", 0.7827, 0.8022, 0.8325], ["Mg", 0.1896, 0.6786, 0.3069], ["O", 0.0128, 0.7861, 0.8403], ["Ga", 0.228, 0.3127, 0.375], ["O", 0.5825, 0.6716, 0.2857], ["O", 0.5492, 0.4725, 0.4614], ["Mg", 0.4977, 0.0786, 0.7976], ["Mg", 0.9748, 0.3641, 0.3596], ["O", 0.3082, 0.6259, 0.2699], ["Mg", 0.3048, 0.7912, 0.6178], ["Mg", 0.3478, 0.6502, 0.3817], ["Mg", 0.4899, 0.762, 0.2553], ["Mg", 0.3513, 0.4864, 0.2852], ["O", 0.9392, 0.4215, 0.6167], ["O", 0.0443, 0.4766, 0.4957], ["O", 0.3386, 0.0628, 0.2933], ["Mg", 0.7578, 0.6572, 0.6899], ["Mg", 0.7059, 0.5781, 0.5121], ["O", 0.5488, 0.9491, 0.2618], ["Mg", 0.7387, 0.0803, 0.2908], ["O", 0.9467, 0.1365, 0.5278], ["Mg", 0.2516, 0.5648, 0.5067], ["Ga", 0.3037, 0.9123, 0.7235], ["Mg", 0.0173, 0.2928, 0.4718], ["Mg", 0.8059, 0.503, 0.6092], ["Mg", 0.7458, 0.0393, 0.5255], ["O", 0.5758, 0.5, 0.7188], ["O", 0.7449, 0.6616, 0.8878], ["O", 0.3969, 0.5014, 0.6409], ["Mg", 0.9428, 0.6714, 0.7678], ["O", 0.2175, 0.3736, 0.498], ["Mg", 0.6917, 0.8045, 0.3467], ["Mg", 0.0184, 0.1393, 0.8275], ["Mg", 0.2081, 0.4607, 0.6307], ["O", 0.7785, 0.4937, 0.8061], ["O", 0.7676, 0.9969, 0.3608], ["Mg", 0.5024, 0.3036, 0.4206], ["Mg", 0.0259, 0.1883, 0.2681], ["O", 0.0504, 0.325, 0.8229], ["O", 0.5491, 0.7242, 0.4004], ["Mg", 0.315, 0.09, 0.5818], ["Mg", 0.5282, 0.8126, 0.747], ["O", 0.0061, 0.128, 0.7378], ["Mg", 0.8946, 0.6234, 0.3304], ["O", 0.9071, 0.8445, 0.6516], ["Ga", 0.6881, 0.9837, 0.8447], ["Mg", 0.7056, 0.34, 0.3351], ["O", 0.1386, 0.5532, 0.3715], ["O", 0.6865, 0.1207, 0.8036], ["Mg", 0.444, 0.6143, 0.8343], ["O", 0.781, 0.6909, 0.3677], ["Mg", 0.0171, 0.5614, 0.4287], ["Mg", 0.8712, 0.381, 0.8049], ["Ga", 0.4025, 0.4362, 0.5051], ["Mg", 0.9612, 0.9816, 0.5023], ["Mg", 0.1735, 0.1877, 0.6858], ["Mg", 0.484, 0.0444, 0.4941], ["O", 0.4555, 0.3959, 0.2493], ["O", 0.7325, 0.1226, 0.6438], ["Mg", 0.3801, 0.2477, 0.3088], ["O", 0.1866, 0.9661, 0.7477], ["Ga", 0.7555, 0.3125, 0.4842], ["Mg", 0.233, 0.6424, 0.7486], ["O", 0.2014, 0.7497, 0.6895], ["O", 0.3242, 0.7131, 0.4572], ["Mg", 0.5622, 0.5617, 0.3891], ["O", 0.2157, 0.2856, 0.2965], ["O", 0.7076, 0.9344, 0.7138], ["O", 0.3242, 0.985, 0.8556], ["O", 0.1036, 0.2614, 0.624], ["O", 0.216, 0.6074, 0.583], ["Mg", 0.1141, 0.5079, 0.8516], ["Mg", 0.9202, 0.2399, 0.6001], ["O", 0.4797, 0.0742, 0.5737], ["O", 0.5619, 0.3919, 0.3468], ["O", 0.3444, 0.2038, 0.6561], ["Mg", 0.1264, 0.8444, 0.5254], ["Mg", 0.9805, 0.4881, 0.6955], ["Mg", 0.2541, 0.8192, 0.4241], ["O", 0.9834, 0.6748, 0.5738], ["O", 0.4794, 0.0594, 0.7109], ["O", 0.5397, 0.9594, 0.8892], ["Ga", 0.4534, 0.9957, 0.3107], ["Ga", 0.1497, 0.9536, 0.823], ["Ga", 0.6397, 0.1934, 0.6023], ["O", 0.6721, 0.5943, 0.6007], ["O", 0.3858, 0.857, 0.7787], ["O", 0.3091, 0.2131, 0.3987], ["O", 0.0482, 0.5692, 0.784], ["O", 0.7717, 0.4888, 0.2717], ["Mg", 0.3314, 0.2757, 0.8098], ["Mg", 0.6263, 0.529, 0.2809], ["Ga", 0.6064, 0.4497, 0.7894], ["O", 0.4726, 0.7983, 0.6476], ["O", 0.2654, 0.3273, 0.7442], ["Mg", 0.7516, 0.1277, 0.7268], ["O", 0.4931, 0.2552, 0.7767], ["O", 0.8455, 0.0151, 0.245], ["O", 0.6945, 0.8779, 0.5793], ["O", 0.3646, 0.4848, 0.369], ["O", 0.0571, 0.2527, 0.3967], ["Mg", 0.3597, 0.8228, 0.8601], ["O", 0.0651, 0.7465, 0.2976], ["H", 0.9428, 0.9682, 0.282], ["H", 0.4264, 0.3669, 0.212], ["H", 0.8171, 0.9619, 0.212], ["H", 0.8194, 0.4887, 0.2392], ["H", 0.6533, 0.5878, 0.8897], ["H", 0.9055, 0.4124, 0.9171], ["H", 0.3306, 0.033, 0.8894], ["H", 0.5565, 0.0297, 0.9153]]}, "structure_after_r2scan": {"lattice_angstrom": [[11.424, 0.0, 0.0], [-5.712, 9.894, 0.0], [0.0, 0.0, 24.151]], "sites_fractional": [["W", 0.1678, 0.6266, 0.0677], ["Se", 0.8333, 0.2911, 0.0003], ["Se", 0.8347, 0.2921, 0.1378], ["W", 0.3342, 0.9601, 0.068], ["Se", 0.0005, 0.6282, 0.9996], ["Se", 0.0017, 0.6267, 0.1377], ["W", 0.1675, 0.1259, 0.0664], ["Se", 0.8362, 0.7955, 0.9989], ["Se", 0.8339, 0.7928, 0.1379], ["W", 0.3341, 0.4607, 0.0658], ["Se", 0.0004, 0.1265, 0.9981], ["Se", 0.0047, 0.1282, 0.1366], ["W", 0.5012, 0.794, 0.0667], ["Se", 0.1661, 0.4602, 0.9976], ["Se", 0.1696, 0.4606, 0.1368], ["W", 0.5019, 0.293, 0.0669], ["Se", 0.1665, 0.9583, 0.9984], ["Se", 0.1682, 0.9613, 0.1373], ["W", 0.6688, 0.6279, 0.0671], ["Se", 0.3348, 0.2929, 0.997], ["Se", 0.3332, 0.2921, 0.1341], ["W", 0.8357, 0.9606, 0.0687], ["Se", 0.5027, 0.6279, 0.9971], ["Se", 0.5004, 0.6272, 0.1353], ["W", 0.6667, 0.1243, 0.0688], ["Se", 0.3335, 0.7936, 0.9983], ["Se", 0.3349, 0.7937, 0.1368], ["W", 0.8345, 0.4597, 0.0684], ["Se", 0.5014, 0.126, 0.9989], ["Se", 0.5007, 0.1268, 0.1376], ["W", 0.0011, 0.7941, 0.0687], ["Se", 0.6695, 0.4606, 0.9984], ["Se", 0.6664, 0.4598, 0.1362], ["W", 0.0026, 0.2937, 0.068], ["Se", 0.6712, 0.9603, 0.9992], ["Se", 0.6669, 0.9579, 0.1374], ["O", 0.8705, 0.4818, 0.3708], ["O", 0.058, 0.7511, 0.4476], ["O", 0.9015, 0.3264, 0.734], ["Mg", 0.0421, 0.7836, 0.645], ["O", 0.3133, 0.8903, 0.346], ["O", 0.0157, 0.9882, 0.4299], ["Mg", 0.4951, 0.4128, 0.6193], ["O", 0.1442, 0.0583, 0.5335], ["O", 0.8957, 0.6075, 0.6866], ["Mg", 0.9569, 0.0713, 0.377], ["O", 0.5849, 0.217, 0.4528], ["Mg", 0.8008, 0.7941, 0.5858], ["O", 0.2095, 0.9036, 0.6028], ["O", 0.2956, 0.6377, 0.866], ["Mg", 0.6882, 0.106, 0.405], ["O", 0.6148, 0.3219, 0.6446], ["Mg", 0.8832, 0.9292, 0.719], ["Mg", 0.8536, 0.5964, 0.8746], ["O", 0.4702, 0.4563, 0.8321], ["O", 0.6262, 0.1645, 0.3364], ["Mg", 0.1686, 0.2375, 0.5524], ["O", 0.0336, 0.0177, 0.3078], ["Mg", 0.9132, 0.7905, 0.4313], ["Mg", 0.5002, 0.6858, 0.5975], ["Mg", 0.2081, 0.0731, 0.4533], ["Ga", 0.0729, 0.3338, 0.7487], ["O", 0.6044, 0.98, 0.4711], ["O", 0.9219, 0.2701, 0.2902], ["O", 0.774, 0.4609, 0.5257], ["O", 0.8171, 0.7609, 0.7604], ["Ga", 0.395, 0.4939, 0.7152], ["Mg", 0.5177, 0.785, 0.4641], ["Ga", 0.0394, 0.5605, 0.56], ["O", 0.4013, 0.6287, 0.7561], ["O", 0.7541, 0.2161, 0.5486], ["O", 0.3833, 0.3156, 0.5539], ["O", 0.8478, 0.2717, 0.4364], ["O", 0.5974, 0.8036, 0.8252], ["O", 0.834, 0.79, 0.5064], ["O", 0.1669, 0.115, 0.8391], ["Ga", 0.4693, 0.2202, 0.6962], ["O", 0.4579, 0.628, 0.521], ["O", 0.8502, 0.9958, 0.8567], ["Mg", 0.1771, 0.9542, 0.3052], ["Ga", 0.6482, 0.9431, 0.6438], ["O", 0.2959, 0.9744, 0.4778], ["O", 0.9227, 0.4632, 0.8841], ["O", 0.1572, 0.4861, 0.7046], ["Mg", 0.7857, 0.7987, 0.8371], ["Mg", 0.1911, 0.7032, 0.308], ["O", 0.9729, 0.784, 0.8506], ["Ga", 0.2289, 0.3131, 0.376], ["O", 0.6415, 0.7384, 0.2741], ["O", 0.5529, 0.4796, 0.4604], ["Mg", 0.5101, 0.0805, 0.7869], ["Mg", 0.9761, 0.376, 0.3565], ["O", 0.3311, 0.6588, 0.2849], ["Mg", 0.3089, 0.81, 0.6195], ["Mg", 0.3439, 0.6455, 0.3767], ["Mg", 0.5074, 0.7885, 0.2597], ["Mg", 0.3169, 0.484, 0.2849], ["O", 0.9508, 0.4345, 0.6158], ["O", 0.0505, 0.49, 0.4937], ["O", 0.3553, 0.1023, 0.2809], ["Mg", 0.7515, 0.6546, 0.6907], ["Mg", 0.7087, 0.5841, 0.5131], ["O", 0.55, 0.9713, 0.2602], ["Mg", 0.7442, 0.0989, 0.2886], ["O", 0.9449, 0.1474, 0.5268], ["Mg", 0.2568, 0.5797, 0.5025], ["Ga", 0.2819, 0.9031, 0.7278], ["Mg", 0.0192, 0.3044, 0.4707], ["Mg", 0.8089, 0.5094, 0.6089], ["Mg", 0.7426, 0.0438, 0.5257], ["O", 0.564, 0.4958, 0.7159], ["O", 0.7134, 0.6426, 0.8902], ["O", 0.3938, 0.5132, 0.6391], ["Mg", 0.9549, 0.6955, 0.7678], ["O", 0.2219, 0.3852, 0.4949], ["Mg", 0.7033, 0.8228, 0.3474], ["Mg", 0.0142, 0.1434, 0.8288], ["Mg", 0.2042, 0.4752, 0.6291], ["O", 0.7661, 0.4908, 0.805], ["O", 0.7718, 0.0145, 0.3598], ["Mg", 0.5048, 0.3098, 0.4176], ["Mg", 0.0208, 0.1787, 0.2687], ["O", 0.0606, 0.3338, 0.8255], ["O", 0.5472, 0.7303, 0.3934], ["Mg", 0.3123, 0.0953, 0.5827], ["Mg", 0.5313, 0.818, 0.748], ["O", 0.9905, 0.1338, 0.7366], ["Mg", 0.8965, 0.641, 0.3291], ["O", 0.9063, 0.8497, 0.6518], ["Ga", 0.6882, 0.9841, 0.8447], ["Mg", 0.7086, 0.362, 0.3297], ["O", 0.1385, 0.5664, 0.3681], ["O", 0.6919, 0.1125, 0.7966], ["Mg", 0.4421, 0.6155, 0.8352], ["O", 0.7832, 0.7041, 0.3693], ["Mg", 0.0153, 0.5699, 0.4269], ["Mg", 0.8706, 0.3961, 0.8018], ["Ga", 0.4065, 0.4471, 0.504], ["Mg", 0.9626, 0.9924, 0.5052], ["Mg", 0.162, 0.1991, 0.6815], ["Mg", 0.4838, 0.05, 0.4955], ["O", 0.4538, 0.4445, 0.2476], ["O", 0.7362, 0.1306, 0.6473], ["Mg", 0.3888, 0.2789, 0.3005], ["O", 0.1342, 0.9039, 0.7571], ["Ga", 0.7531, 0.3176, 0.4857], ["Mg", 0.2366, 0.6503, 0.7513], ["O", 0.1961, 0.7454, 0.6889], ["O", 0.3277, 0.7241, 0.4494], ["Mg", 0.5657, 0.5689, 0.3892], ["O", 0.2108, 0.2861, 0.2958], ["O", 0.7101, 0.9308, 0.7131], ["O", 0.2842, 0.9496, 0.8664], ["O", 0.1021, 0.2757, 0.6215], ["O", 0.2257, 0.6266, 0.5799], ["Mg", 0.1095, 0.514, 0.8547], ["Mg", 0.9191, 0.2495, 0.5984], ["O", 0.4756, 0.0704, 0.5761], ["O", 0.5632, 0.4086, 0.3432], ["O", 0.3296, 0.2066, 0.6554], ["Mg", 0.124, 0.8506, 0.5272], ["Mg", 0.9902, 0.5034, 0.6949], ["Mg", 0.2536, 0.834, 0.4237], ["O", 0.9839, 0.682, 0.5731], ["O", 0.4455, 0.0509, 0.7073], ["O", 0.5433, 0.9752, 0.8879], ["Ga", 0.4602, 0.0303, 0.3055], ["Ga", 0.1268, 0.9396, 0.8323], ["Ga", 0.6349, 0.1921, 0.6055], ["O", 0.6757, 0.5961, 0.6013], ["O", 0.3856, 0.8639, 0.7799], ["O", 0.3099, 0.2173, 0.4004], ["O", 0.0502, 0.5825, 0.7872], ["O", 0.7712, 0.5134, 0.2683], ["Mg", 0.3235, 0.2736, 0.8081], ["Mg", 0.634, 0.5667, 0.2769], ["Ga", 0.596, 0.4465, 0.7867], ["O", 0.4722, 0.8098, 0.6495], ["O", 0.2564, 0.3292, 0.7429], ["Mg", 0.7965, 0.1335, 0.7276], ["O", 0.4849, 0.2509, 0.7746], ["O", 0.8451, 0.0374, 0.2366], ["O", 0.6903, 0.8846, 0.5796], ["O", 0.3649, 0.4852, 0.3659], ["O", 0.0588, 0.2637, 0.3955], ["Mg", 0.3642, 0.8273, 0.8612], ["O", 0.0622, 0.7626, 0.2927], ["H", 0.9593, 0.9372, 0.292], ["H", 0.4335, 0.4177, 0.2095], ["H", 0.8071, 0.9403, 0.2357], ["H", 0.8286, 0.5247, 0.2373], ["H", 0.622, 0.5683, 0.8853], ["H", 0.8898, 0.3997, 0.9145], ["H", 0.2954, 0.9975, 0.9007], ["H", 0.5608, 0.0483, 0.9126]]}, "definitions": "The barrier for holes is the channel's valence edge less the insulator's, and that for electrons is the insulator's conduction edge less the channel's. By our own rule, the glass's valence edge passes over one filled level for every 20 anions, which in oxides usually puts it 0.2 to 0.7 eV under the highest, and with nitrogen can put it further. Its conduction edge passes over up to as many empty levels that are spread over fewer than ten atoms.", "run_times": ["r²SCAN and HSE06 on the channel in our DFT code, 2 runs (3 to 12 atoms): 24 to 45 s each on 16 vCPUs (AMD EPYC, Intel Xeon).", "melt, quench and vibrations of the glass with PET-MAD, 6 runs (126 atoms): 2,726 to 3,379 s each on 4 vCPUs (AMD EPYC).", "r²SCAN relaxation of the glass in our DFT code, 6 runs (126 atoms): 96 to 227 s each on 16 vCPUs (AMD EPYC).", "levels of the glass in our DFT code, once with HSE06 and twice with dielectric-dependent PBE0, 6 runs (126 atoms): 321 to 551 s each on 16 vCPUs (AMD EPYC).", "melt and quench of the film with PET-MAD, 16 runs (159 atoms): 1,903 to 3,832 s each on 4 vCPUs (AMD EPYC).", "relaxation of the sheet on the film with PET-MAD and D3, 16 runs (195 atoms): 452 to 760 s each on 4 vCPUs (AMD EPYC).", "r²SCAN+rVV10 relaxation of the stack in our DFT code, 16 runs (195 atoms): 82 to 324 s each on 16 vCPUs (AMD EPYC, Intel Xeon)."]}